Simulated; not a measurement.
{"formula": "ZrO2", "space_group": "P4_2/nmc", "property": "elastic stiffness", "method": {"name": "r²SCAN, from the stresses under strains of about 1% with the atoms relaxed, at 0 K", "program": "dft", "known_error": "In our tests of r²SCAN on semiconductors and insulators without moments, the bulk modulus was typically 6% from the measured one (167 crystals), and the shear modulus 4%, mostly too high (57)."}, "notes": ["The constants are the independent ones, in Voigt's notation, with x along a and y in the plane of a and b.", "The first three moduli are a polycrystal's, as Hill's means of Reuss's and Voigt's bounds, and they give the sound speeds and the Debye temperature. The hydrostatic bulk modulus is a single crystal's, in the limit of zero pressure. The minimum conductivity is Cahill's estimate of what vibrations alone would carry in the same solid fully disordered, at high temperature, and isn't the crystal's.", "An elastically stable crystal can still have unstable vibrations.", "The remaining notes are on the crystal's structure and ground state.", "The gap in r²SCAN is typically 20 to 30% too narrow, by our tests."], "caution": "Some of these results are doubtful; see the notes after them.", "values": {"bulk_modulus_GPa": 188, "shear_modulus_GPa": 70.5, "young_modulus_GPa": 188, "poisson_ratio": 0.33, "elastically_stable": true, "elastic_constants_GPa": {"C11": 375, "C12": 228, "C13": 63.4, "C33": 299, "C44": 26.9, "C66": 171}, "density_g_per_cm3": 6.04, "hydrostatic_bulk_modulus_GPa": 182, "bulk_modulus_bounds_GPa": [182, 195], "shear_modulus_bounds_GPa": [49.8, 91.3], "universal_anisotropy_index": 4.2, "bulk_over_shear_modulus": 2.67, "young_moduli_along_x_y_z_GPa": [235, 235, 285], "linear_compressibilities_along_x_y_z_per_TPa": [1.37, 1.37, 2.77], "longitudinal_sound_speed_km_per_s": 6.84, "transverse_sound_speed_km_per_s": 3.42, "mean_sound_speed_km_per_s": 3.83, "debye_temperature_K": 509, "minimum_lattice_thermal_conductivity_W_per_m_K": 1.5}, "measured": ["Measured: Poisson's ratio 0.31 (298 K, partially stabilised with 3 mol% Y2O3).", "Measured: Poisson's ratio 0.32 (tetragonal, ceramic).", "Measured: Young's modulus 210 GPa (tetragonal, ceramic, Y2O3-stabilised (Y-TZP)).", "Measured: Young's modulus 200 GPa (TZP ceramic).", "Measured on ZrO2 (phase not stated): bulk modulus 212 GPa.", "Measured on ZrO2 (P21/c): bulk modulus 159 GPa (powder, 298 K, synchrotron X-ray diffraction under hydrostatic pressure).", "Measured on ZrO2 (ZrO2 type, 7-coordinated, P21/c): bulk modulus 210 GPa.", "Measured: density 6.1 g/cm³ (tetragonal, theoretical density).", "Measured: density 6.1 g/cm³ (tetragonal).", "Measured on ZrO2 (phase not stated): longitudinal speed of sound 7020 m/s, or 7.02 km/s (ceramic, sample density 5.70 g/cm3).", "Measured on ZrO2 (phase not stated): longitudinal speed of sound 7020 m/s (ceramic, sample density 5.70 g/cm3).", "Measured on ZrO2 (monoclinic, P21/c): shear modulus 96.3 GPa (polycrystal, 298 K).", "Measured on ZrO2 (phase not stated): shear modulus 95 GPa (ceramic, 298 K, dense, CaO-stabilised).", "Measured on ZrO2 (phase not stated): transverse speed of sound 3660 m/s, or 3.66 km/s (ceramic, sample density 5.70 g/cm3).", "Measured on ZrO2 (phase not stated): transverse speed of sound 3660 m/s (ceramic, sample density 5.70 g/cm3)."], "structure": {"origin_choice": 2, "cell": {"a": 3.601, "c": 5.228}, "sites": [["Zr", "2a", 0.75, 0.25, 0.75], ["O", "4d", 0.25, 0.25, 0.0532]], "relaxed_in": "r²SCAN", "starting_structure": "a calculated one from the Materials Project"}, "ground_state": {"method": "r²SCAN", "program": "dft", "energy_above_hull_meV_per_atom": 27, "magnetic_order": "none"}, "notes_on_the_results": {"notes": ["The crystal is so anisotropic that its polycrystal's shear modulus, and what follows from that, is only a rough guide.", "The remaining notes are on the crystal's structure and ground state.", "The crystal lies 27 meV per atom above another structure of this formula, a measured one (COD 2300296) in space group P2_1/c."]}, "run_times": {"this_property": ["r²SCAN relaxation in a fixed cell for the elastic constants, 5 runs (6 atoms, 256 k-points): from 5 s (1 step) to 35 s (5 steps) on 4 vCPUs (AMD EPYC), summing to 1.7 min."]}}